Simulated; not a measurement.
{"formula": "InAlF6", "space_group": "C2/m", "property": "electric field gradients and quadrupole couplings", "method": {"name": "r²SCAN+rVV10", "program": "dft", "known_error": "In our tests on 74 crystals, 83 quadrupole couplings of various elements lay typically 10% from the measured ones, and within 25% four times in five, though small ones can be far off."}, "notes": ["The gradients are for atoms at rest. Vzz is the tensor's principal value of largest size. A coupling is the size of eQVzz/h, for the isotope's tabulated quadrupole moment Q (Stone, IAEA, INDC(NDS)-0833, 2021). A site's number counts its element's sites in the structure's order.", "Spin–orbit coupling is left out, which can move the gradients at and beside In. In our tests it moved some heavy elements' by next to nothing, and Bi's in Bi₂Se₃ by over half.", "The remaining notes are on the crystal's structure and ground state.", "The gap of a halide in r²SCAN+rVV10 is typically 25 to 35% too narrow, by our tests."], "caution": "Some of these results are doubtful; see the notes after them.", "structure": {"cell": {"a": 4.964, "b": 8.056, "c": 4.855, "beta": 103.02}, "sites": [["In", "2a", 0, 0, 0], ["Al", "2d", 0, 0.5, 0.5], ["F", "4i", 0.2487, 0, 0.7135], ["F", "8j", 0.2063, 0.3485, 0.7353]], "relaxed_in": "r²SCAN+rVV10", "starting_structure": "a calculated one from the Alexandria database"}, "values": {"sites": {"In": {"Vzz_1e21_V_per_m2": 10.3, "asymmetry": 0.7, "isotope": "115In", "quadrupole_coupling_size_MHz": 193, "highest_NQR_line_MHz": 30.8}, "Al": {"Vzz_1e21_V_per_m2": -0.68, "asymmetry": 0.7, "Vzz_axis": "at 88° to its shortest bond (to F)", "isotope": "27Al", "quadrupole_coupling_size_MHz": 2.41, "highest_NQR_line_MHz": 0.669}, "F1": {"Vzz_1e21_V_per_m2": 13.7, "asymmetry": 0.06}, "F2": {"Vzz_1e21_V_per_m2": 7.89, "asymmetry": 0.97}}}, "ground_state": {"method": "r²SCAN+rVV10", "program": "dft", "energy_above_hull_meV_per_atom": 80, "magnetic_order": "none"}, "notes_on_the_results": {"notes": ["By Löwdin's projections, Al's p orbital along the axis of Vzz holds 0.37 electrons, and the two across it 0.35 each on average. These counts move charge from anions to cations, so they compare only between sites with like neighbours, and to about 0.03 electron. In our tests an imbalance of under 0.2 electron followed the gradient poorly.", "Where the asymmetry is near 1, Vzz's sign and axis say little.", "The remaining notes are on the crystal's structure and ground state.", "Another structure of this formula, one from Alexandria in space group R-3, lies 77 meV per atom below the crystal."]}, "run_times": {"this_property": ["r²SCAN+rVV10 single point with electric field gradients (8 atoms, 432 k-points): 14 s on 4 vCPUs (Intel Xeon).", "r²SCAN+rVV10 single point (8 atoms, 432 k-points): 12 s on 4 vCPUs (AMD EPYC).", "Together these used 1.7 vCPU-minutes."]}}